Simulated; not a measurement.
{"formula": "In7GaP8", "space_group": "F-43m", "property": "surface energy and band edges", "of": {"face": "(1 0 0)", "termination": "half a plane of In, with 4 P at 1.49 Å beneath it as cut"}, "method": {"name": "r²SCAN+rVV10 on a slab, with HSE06 for the band edges that are marked so", "program": "dft", "known_error": "In our tests on ten faces, ionisation energies were on average 0.4 eV off in HSE06 and 0.8 in r²SCAN, and up to 1.1 and 1.7 too low (MgO), and seven faces' affinities 0.3 and 0.4 eV off on average, and up to 0.9 and 1.2; the surface energy is untested."}, "notes": ["The cut leaves half of one plane on each side, and a face that ends in a whole plane can have very different values.", "The cut breaks 11.8 In–P (2.53 to 2.56 Å) bonds per nm², for the two new faces together.", "The slab is bare and stoichiometric. A learned potential (PET-OMat) chose its cut and starting positions, from which r²SCAN+rVV10 relaxed it, with its middle held. A reconstruction may have been missed."], "caution": "Some of these results are doubtful; see the notes after them.", "structure": {"cell": {"a": 11.661}, "sites": [["In", "4a", 0, 0, 0], ["In", "24g", 0.0004, 0.25, 0.25], ["Ga", "4b", 0.5, 0.5, 0.5], ["P", "16e", 0.3804, 0.3804, 0.3804], ["P", "16e", 0.875, 0.875, 0.875]], "relaxed_in": "r²SCAN+rVV10", "starting_structure": "an ordered model of a disordered alloy, made by putting other elements into a structure from the Materials Project or the Crystallography Open Database and relaxing it with the learned potential PET-OMat", "slab": {"atoms": 48, "thickness_A": 17.5, "surface_cell": {"a": 8.25, "b": 8.25, "gamma": 90.0}}}, "values": {"surface_energy_J_per_m2": 1.11, "ionisation_energy_eV": 4.89, "electron_affinity_eV": 3.86, "ionisation_energy_hse06_eV": 5.04, "electron_affinity_hse06_eV": 3.63, "gap_at_face_eV": 1.02, "tensile_surface_stress_averaged_over_directions_N_per_m": 0.2, "outer_atoms_move_out_from_slab_middle_A": {"In": -1.11}}, "ground_state": {"method": "r²SCAN+rVV10", "program": "dft", "energy_above_hull_meV_per_atom": 14, "magnetic_order": "none"}, "notes_on_the_results": {"notes": ["Relaxing moves In atoms by up to 1.1 Å, so the values are of a face that has rearranged, and may no longer end as it was cut.", "The final run, on a finer mesh than the relaxation's, leaves forces of up to 0.11 eV/Å, so the moves are rough.", "The remaining notes are on the crystal's structure and ground state.", "At its size, the gap in r²SCAN+rVV10 is typically 20 to 40% too narrow, by our tests, and can be under half the real one."]}, "run_times": {"this_property": ["The learned potential PET-OMat, first guess at the structure, which DFT may not use (16 atoms): 8 s on 4 vCPUs (AMD EPYC).", "The learned potential PET-OMat, screening and relaxations of candidate slabs, 4 runs (at most 128 atoms): from 58 s (1 face) to 3.7 min (7 faces) on 16 vCPUs, summing to 8.2 min.", "r²SCAN+rVV10 single point, 17 runs: from 11 s (32 atoms, 9 k-points, cell with vacuum) to 4.0 min (96 atoms, 28 k-points, cell with vacuum) on 16 vCPUs (AMD EPYC), summing to 22 min.", "r²SCAN+rVV10 single point, 7 runs: from 16 s (16 atoms, 36 k-points) to 44 s (32 atoms, 24 k-points) on 4 vCPUs (AMD EPYC), summing to 3.1 min.", "r²SCAN+rVV10 relaxation in a fixed cell, 4 runs (4 k-points, cell with vacuum): from 18 s (48 atoms, 4 steps) to 49 s (80 atoms, 4 steps) on 16 vCPUs (AMD EPYC), summing to 1.9 min.", "r²SCAN+rVV10 single point with band energies, 2 runs (cell with vacuum): 30 s (48 atoms, 9 k-points, bands at 11 k-points) and 98 s (80 atoms, 6 k-points, bands at 14 k-points) on 16 vCPUs (AMD EPYC).", "r²SCAN+rVV10 single point with band energies, 2 runs (16 atoms, bands at 1 k-point): 8 s (16 k-points) and 14 s (4×4×4 k-mesh) on 4 vCPUs (AMD EPYC).", "HSE06 single point (16 atoms, 4×4×4 k-mesh): 25 s on 16 vCPUs (AMD EPYC).", "HSE06 single point, 2 runs (4 k-points, cell with vacuum): 6.5 min (32 atoms) and 24 min (48 atoms) on 16 vCPUs (AMD EPYC).", "Together these used 18 vCPU-hours.", "These runs were for 6 cuts of its faces together."]}}